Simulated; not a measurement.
{"formula": "IrSb", "space_group": "P6_3/mmc", "property": "phonon-limited electrical resistivity", "method": {"name": "Harmonic phonons and their coupling to the electrons by linear response in r²SCAN, without spin–orbit coupling, and then the Boltzmann equation, whose result our own script scales to the converged plasma energy", "program": "dft", "known_error": "In our tests it gave 0.35 to 1.6 times the measured resistivities of 37 compounds, and typically 0.85 times."}, "notes": ["The mesh of phonons stands for a supercell 11 Å wide. The electrons' smearing of 0.4 eV, with which the phonons were calculated, can hide a weak charge-density wave. For the sums over the Fermi surface, the phonons and their coupling were interpolated onto a much denser mesh.", "The resistivity that is given without an axis is the inverse of the conductivity's mean over directions, the mean free path is a mean too, and the plasma energy a root mean square.", "The wire is a square one along the best of three directions at right angles, whose walls scatter every electron diffusely. Wires in other directions may differ: in our two tests on cubic metals, they gave up to 7% more in NiAl, and about twice as much in ReO₃.", "Spin–orbit coupling is left out, which may matter with Ir.", "In our tests on 20 superconductors, λ in r²SCAN was typically 1.5 times the value inferred from experiment."], "structure": {"cell": {"a": 4.029, "c": 5.561}, "sites": [["Ir", "2a", 0, 0, 0], ["Sb", "2c", "1/3", "2/3", 0.25]], "relaxed_in": "r²SCAN", "starting_structure": "a calculated one from the Materials Project"}, "values": {"resistivity_300K_microohm_cm": 23, "resistivity_by_axis_300K_microohm_cm": {"a": 20, "c": 29}, "resistivity_rise_300K_percent_per_K": 0.34, "resistivity_77K_microohm_cm": 5.0, "resistivity_of_8nm_wire_along_best_of_three_axes_300K_microohm_cm": 32, "current_weighted_mean_free_path_300K_nm": 4.7, "drude_lifetime_300K_fs": 4.7, "electronic_thermal_conductivity_by_wiedemann_franz_300K_W_per_m_K": 32, "plasma_energy_eV": 6.7, "plasma_energy_by_axis_eV": {"a": 6.8, "c": 6.5}, "root_mean_square_fermi_speed_1e6_m_per_s": 0.87, "states_of_both_spins_at_fermi_level_per_eV_per_atom": 0.44, "electron_phonon_coupling_lambda": 0.89, "transport_electron_phonon_coupling": 0.9, "phonon_energy_below_which_half_of_the_transport_coupling_lies_meV": 6.9, "phonon_energy_below_which_half_of_the_resistivity_at_77K_lies_meV": 6.7}, "ground_state": {"method": "r²SCAN", "program": "dft", "energy_above_hull_meV_per_atom": 95, "magnetic_order": "none"}, "notes_on_the_results": {"notes": ["In μΩ cm, the resistivity is 1207 times the transport coupling, λ_tr, over the square of the plasma energy in eV, times 0.99 for how fully 300 K excites the phonons, and times 0.96 for the rest: the current favours the states that scatter least, and the bands change within kT of the Fermi level. The rise with temperature and the value at 77 K are by Ziman's formula, which at 77 K lay 10 to 80% above the full Boltzmann equation in our tests.", "The mean free path isn't scaled to the converged plasma energy, and its convergence with the mesh for the Fermi surface wasn't checked. With an eighth of the points on the mesh for the Fermi surface, the resistivity comes out 3% higher, and changes by up to 3% along single directions, and the wire's differs by 3%. The full mesh's density of states is within 3% of the converged one. The phonons' own mesh wasn't refined. At q = (0.5, 0, 0) and q = (0.5, 0, 0.5) in the reciprocal axes of the cell that is given, where a distortion would double the primitive cell, the phonons are merely interpolated, so an instability there could be missed."]}, "run_times": {"this_property": ["r²SCAN single point (4 atoms, 144 k-points): 3 s on 4 vCPUs (AMD EPYC).", "r²SCAN relaxation, 2 runs (4 atoms, 2 steps): 7 s (3,468 k-points) and 11 s (567 k-points) on 4 vCPUs.", "r²SCAN DFPT electron–phonon coupling with its ground state, Boltzmann resistivity and Eliashberg equations (4 atoms, 486 k-points, 18-point q-mesh, 9,216-point fine k- and q-mesh): 9.3 min on 16 vCPUs (AMD EPYC).", "Together these used 2.5 vCPU-hours."]}}